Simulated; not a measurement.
{"formula": "CaYRh4Sn2", "space_group": "P-6m2", "property": "Mössbauer parameters", "of": {"nucleus": "119Sn"}, "method": {"name": "r²SCAN", "program": "dft", "known_error": "In our tests its isomer shifts missed 27 measured ones by 0.12 mm/s on average, and its splittings were typically a quarter off, and too large for tin(II)."}, "notes": ["The parameters are for atoms at rest. Velocities are for the γ ray of 23.87 keV. The splitting has the sign of eQVzz, for the excited level's tabulated quadrupole moment Q of −132 mb (Stone, IAEA, INDC(NDS)-0833, 2021).", "The isomer shift is against CaSnO₃ or SnO₂, from the density at the nucleus by a straight line that is fitted to the measured shifts of 27 sites. How well it ranks similar crystals hasn't been tested.", "Spin–orbit coupling is left out, which can move the gradients at and beside Sn. In our tests it moved some heavy elements' by next to nothing, and Bi's in Bi₂Se₃ by over half."], "structure": {"cell": {"a": 4.46, "c": 9.149}, "sites": [["Ca", "1a", 0, 0, 0], ["Y", "1d", "1/3", "2/3", 0.5], ["Rh", "2g", 0, 0, 0.3366], ["Rh", "2h", "1/3", "2/3", 0.1832], ["Sn", "2i", "2/3", "1/3", 0.2531]], "relaxed_in": "r²SCAN", "starting_structure": "a calculated one from the Open Quantum Materials Database"}, "values": {"sites": {"Sn": {"isomer_shift_mm_per_s": 1.62, "quadrupole_splitting_mm_per_s": -1.35, "Vzz_1e21_V_per_m2": 16.3, "asymmetry": 0, "Vzz_axis": "along c"}}}, "ground_state": {"method": "r²SCAN", "program": "dft", "energy_above_hull_meV_per_atom": 59, "magnetic_order": "none"}, "notes_on_the_results": {"notes": ["By Löwdin's projections, Sn's valence shell holds 1.34 s and 2.73 p electrons, of which the p orbital along the axis of Vzz holds 0.87 electrons, and the two across it 0.93 each on average. These counts move charge from anions to cations, so they compare only between sites with like neighbours, and to about 0.03 electron. In our tests an imbalance of under 0.2 electron followed the gradient poorly. In a few test crystals an s electron was worth about +3.6 mm/s of shift, and a p electron −0.4."]}, "run_times": {"this_property": ["r²SCAN single point with electric field gradients (8 atoms, 2,916 k-points): 17 s on 16 vCPUs (AMD EPYC).", "r²SCAN single point with electric field gradients (8 atoms, 1,372 k-points): 35 s on 4 vCPUs (AMD EPYC).", "r²SCAN single point (8 atoms, 726 k-points): 33 s on 4 vCPUs (AMD EPYC).", "Together these used 9.1 vCPU-minutes."]}}